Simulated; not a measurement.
{"formula": "Li2Zr2Pt2GaAl", "space_group": "P-4m2", "property": "relaxed structure and formation energy", "method": {"name": "r²SCAN", "program": "dft", "known_error": "On alloys and other crystals with few anions or none in our tests, it missed measured formation enthalpies by 0.05 eV per atom and volumes by 1.5% on average. Its competing phases and elements may have used any of our builds. Put on one zero, their energies agreed within 0.13 meV per atom in nine of ten, but about one magnetic run in fifty ended in another state."}, "notes": ["A learned potential took the relaxation's first steps, and DFT finished it. No distortion of lower symmetry was looked for, except any that an order of spins or orbitals brings, so the crystal may be unstable against one.", "The values with spin–orbit coupling rest on a further run, with no atom moved. All the others leave it out.", "The hull is built from a list of measured and predicted phases of these elements, in the same method. Most of those were relaxed by a learned potential and then loosely by DFT, which in a few left the potential's cell as it was.", "In our tests the cohesive energies of 22 transition metals missed by 0.4 eV per atom on average, and a compound carries its elements' errors in proportion.", "A label such as Zr1 counts that element's sites, in the structure's order.", "Our list of phases has no other structure of this formula, so none was compared.", "In an intermetallic compound, boride, carbide or silicide of a transition metal, the gap in r²SCAN can be too wide as well as too narrow."], "values": {"formation_energy_eV_per_atom": -0.945, "energy_above_hull_meV_per_atom": 0, "cohesive_energy_eV_per_atom": 4.99, "band_gap_eV": 1.53, "gap_is_direct": false, "least_direct_gap_eV": 1.78, "density_g_per_cm3": 8.98, "volume_Å3_per_atom": 15.79, "magnetic_order": "none", "formation_energy_with_spin_orbit_eV_per_atom": -0.944, "band_gap_with_spin_orbit_eV": 1.47, "least_direct_gap_with_spin_orbit_eV": 1.7, "dimensions_of_bonding": 3, "is_polar": false, "nearest_neighbours_Å": {"Li–Ga": 2.72, "Li–Zr": 2.72, "Pt–Al": 2.72, "Zr–Pt": 2.72}, "neighbours": {"Li": "4 Zr (2 at 2.72 and 2 at 2.75 Å), 2 Ga at 2.72 Å, 2 Al at 2.75 Å and 6 Pt at 3.16 Å", "Zr1": "4 Li at 2.72 Å, 4 Pt at 2.75 Å, 4 Ga at 3.16 Å and 2 Al at 3.16 Å", "Zr2": "4 Pt at 2.72 Å, 4 Li at 2.75 Å, 4 Al at 3.16 Å and 2 Ga at 3.16 Å", "Pt": "4 Zr (2 at 2.72 and 2 at 2.75 Å), 2 Al at 2.72 Å, 2 Ga at 2.75 Å and 6 Li at 3.16 Å", "Ga": "4 Li at 2.72 Å, 4 Pt at 2.75 Å and 6 Zr at 3.16 Å", "Al": "4 Pt at 2.72 Å, 4 Li at 2.75 Å and 6 Zr at 3.16 Å"}, "lowest_mixture_of_other_formulas": [{"formula": "LiZrPtAl", "space_group": "F-43m", "share_of_atoms": 0.5, "formation_energy_eV_per_atom": -0.965, "structure_is_from": "Alexandria"}, {"formula": "LiZrPtGa", "space_group": "F-43m", "share_of_atoms": 0.5, "formation_energy_eV_per_atom": -0.923, "structure_is_from": "Alexandria"}], "energy_above_that_mixture_meV_per_atom": -1}, "structure": {"cell": {"a": 4.469, "c": 6.324}, "sites": [["Li", "2g", 0, 0.5, 0.2463], ["Zr", "1a", 0, 0, 0], ["Zr", "1c", 0.5, 0.5, 0.5], ["Pt", "2g", 0, 0.5, 0.746], ["Ga", "1b", 0.5, 0.5, 0], ["Al", "1d", 0, 0, 0.5]], "relaxed_in": "r²SCAN", "before_relaxation": {"source": "a calculated one from the Open Quantum Materials Database", "space_group": "P-4m2", "cell": {"a": 4.49, "c": 6.351}, "sites": [["Li", "2g", 0, 0.5, 0.2485], ["Zr", "1a", 0, 0, 0], ["Zr", "1c", 0.5, 0.5, 0.5], ["Pt", "2g", 0, 0.5, 0.7454], ["Ga", "1b", 0.5, 0.5, 0], ["Al", "1d", 0, 0, 0.5]]}}, "notes_on_the_results": {"notes": ["The formation energy is relative to bcc Li, ω-Zr (lower in r²SCAN than its usual form), fcc Pt, α-Ga and fcc Al.", "No moments survive from a start with parallel spins.", "The band gap is indirect, from R to Γ. The least direct gap lies at a point near k = (0.31, 0.31, 0). Here k is in the reciprocal axes of the conventional cell."]}, "run_times": {"relaxation_and_ground_state": ["The learned potential PET-MAD, first guess at the structure, which DFT may not use (8 atoms): 11 s on 4 vCPUs (Intel Xeon).", "r²SCAN single point, 3 runs (8 atoms): from 8 s (64 k-points) to 19 s (294 k-points) on 4 vCPUs (Intel Xeon), summing to 42 s.", "r²SCAN relaxation (8 atoms, 72 k-points, 4 steps): 13 s on 4 vCPUs (Intel Xeon).", "r²SCAN single point with band energies, 4 runs (8 atoms, 72 k-points): from 10 s (bands at 18 k-points) to 17 s (bands at 51 k-points) on 4 vCPUs (Intel Xeon), summing to 53 s.", "r²SCAN+SOC single point with band energies (8 atoms, 64 k-points, bands at 11 k-points): 22 s on 4 vCPUs (Intel Xeon).", "Together these used 9.4 vCPU-minutes."]}}